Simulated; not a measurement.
{"formula": "LaHfIr", "space_group": "P4/nmm", "property": "relaxed structure and formation energy", "method": {"name": "r²SCAN", "program": "dft", "known_error": "On alloys and other crystals with few anions or none in our tests, it missed measured formation enthalpies by 0.05 eV per atom and volumes by 1.5% on average. Its competing phases and elements may have used one too. Put on one zero, their energies agreed within 0.13 meV per atom in nine of ten, but about one magnetic run in fifty ended in another state."}, "notes": ["A learned potential took the relaxation's first steps, and DFT finished it. No distortion of lower symmetry was looked for, except any that an order of spins or orbitals brings, so the crystal may be unstable against one.", "The values with spin–orbit coupling rest on a further run, with no atom moved. All the others leave it out.", "The hull is built from a list of measured and predicted phases of these elements, in the same method. Most of those were relaxed by a learned potential and then loosely by DFT, which in a few left the potential's cell as it was.", "In our tests the cohesive energies of 22 transition metals missed by 0.4 eV per atom on average, and a compound carries its elements' errors in proportion.", "The states at the Fermi level are averaged over about 0.1 eV.", "The formation energy is relative to double hcp La, hcp Hf and fcc Ir.", "Our list of phases has no other structure of this formula, so none was compared."], "structure": {"origin_choice": 2, "cell": {"a": 4.656, "c": 6.771}, "sites": [["La", "2c", 0.25, 0.25, 0.3751], ["Hf", "2a", 0.75, 0.25, 0], ["Ir", "2c", 0.25, 0.25, 0.7997]], "relaxed_in": "r²SCAN", "before_relaxation": {"source": "a calculated one from the Alexandria database", "space_group": "P4/nmm", "origin_choice": 2, "cell": {"a": 4.656, "c": 6.826}, "sites": [["La", "2c", 0.25, 0.25, 0.3746], ["Hf", "2a", 0.75, 0.25, 0], ["Ir", "2c", 0.25, 0.25, 0.8013]]}}, "values": {"formation_energy_eV_per_atom": -0.779, "energy_above_hull_meV_per_atom": 0, "cohesive_energy_eV_per_atom": 6.58, "band_gap_eV": 0.0, "states_at_fermi_level_per_eV_per_atom": 1.14, "unenhanced_sommerfeld_coefficient_mJ_per_K2_per_mol_of_atoms": 2.68, "density_g_per_cm3": 11.53, "volume_Å3_per_atom": 24.47, "magnetic_order": "none", "formation_energy_with_spin_orbit_eV_per_atom": -0.78, "band_gap_with_spin_orbit_eV": 0.0, "states_at_fermi_level_with_spin_orbit_per_eV_per_atom": 1.1, "dimensions_of_bonding": 3, "is_polar": false, "nearest_neighbours_Å": {"Hf–Ir": 2.69, "La–Ir": 2.88}, "neighbours": {"La": "5 Ir (1 at 2.88 and 4 at 3.50 Å), 4 Hf at 3.45 Å and 4 La at 3.70 Å", "Hf": "4 Ir at 2.69 Å, 4 Hf at 3.29 Å and 4 La at 3.45 Å [distorted cuboctahedron]", "Ir": "4 Hf at 2.69 Å and 5 La (1 at 2.88 and 4 at 3.50 Å)"}, "lowest_mixture_of_other_formulas": [{"formula": "La5Ir2", "space_group": "C2/c", "share_of_atoms": 0.389, "formation_energy_eV_per_atom": -0.608, "structure_is_from": "the Materials Project"}, {"formula": "Hf2Ir", "space_group": "Pnma", "share_of_atoms": 0.333, "formation_energy_eV_per_atom": -0.812, "structure_is_from": "OQMD"}, {"formula": "LaHf2Ir2", "space_group": "I4/mmm", "share_of_atoms": 0.278, "formation_energy_eV_per_atom": -0.903, "structure_is_from": "OQMD"}], "energy_above_that_mixture_meV_per_atom": -21}, "notes_on_the_results": {"notes": ["The relaxed crystal is itself among the listed phases, one from Alexandria.", "No lower state came from starting with parallel or opposed spins."]}, "run_times": {"relaxation_and_ground_state": ["The learned potential PET-MAD, first guess at the structure, which DFT may not use (6 atoms): 12 s on 4 vCPUs (Intel Xeon).", "r²SCAN single point, 17 runs: from 9 s (6 atoms, 216 k-points, light settings) to 46 s (12 atoms, 128 k-points, spin-polarised, light settings) on 4 vCPUs (AMD EPYC), summing to 6.5 min.", "r²SCAN relaxation (6 atoms, 256 k-points, 5 steps): 20 s on 4 vCPUs (AMD EPYC).", "r²SCAN single point with band energies (6 atoms, 294 k-points, bands at 157 k-points): 19 s on 4 vCPUs (AMD EPYC).", "r²SCAN single point with density of states (6 atoms, 245 k-points, 1,960-point k-mesh for the density of states): 15 s on 4 vCPUs (AMD EPYC).", "r²SCAN+SOC single point with density of states (6 atoms, 245 k-points, 1,960-point k-mesh for the density of states): 29 s on 16 vCPUs (AMD EPYC).", "Together these used 38 vCPU-minutes."]}}